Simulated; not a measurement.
{"series": "Core levels of the products of the adsorption of Hf(NEt2)4 on the metals, nitrides and oxides that meet in selective deposition", "what_changes": "the surface", "about": "These values are gathered from the members' own records, and the series may have further members that aren't given here. A pair of members is compared in the methods that have both. The methods disagree on it if two put it in opposite orders, each by more than any stated margin, and it's otherwise too close to tell if one is within that margin. Signs are counted likewise. A percentage is null where the mean size is within the margin. Agreement between methods doesn't show that they're right.", "quantities": [{"quantity": "shift from free Hf(NEt2)4's Hf bonded to 4 N, in eV", "methods_and_checks": ["Plane-wave PAW DFT in VASP 6.6.1, as the difference of total energies with and without a core hole, corrected on a surface for the hole's periodic images. Each functional takes the same structure, which r²SCAN+rVV10 in our DFT code relaxed, mostly from a learned potential's proposal. Each element's binding energies are tied to one measured line, so the functionals' agreement on their size shows little, and it's their changes between members that test them. The runs have a frozen core, and on our test molecules r²SCAN's 2p shifts of Al, Si, P and S were on average 6 to 7% larger than all-electron PySCF's, by up to 0.6 eV, and some metals' were off by as large a share or more. A small shift whose initial- and final-state parts nearly cancel can be off by a larger one. A member with unlike atoms of an element gives the sort that its note names. Unless the quantity names an element, that atom can be of another element from one member to the next, as the one that binds comes first. Outside metals each face has its own zero, its vacuum level, so a change of binding energy between faces includes that of their potentials, and spectra wouldn't show it as it stands. Members can differ in their site and coverage, and their own records have the known errors."], "members": [{"member": "Mo(110), with half a layer of O in threefold hollows (2×1)", "note": "4f7/2 of Hf in C12H30HfN3, bonded to 3 N, and to 2 O of the surface; counted from free Hf(NEt2)4's Hf bonded to 4 N; its sort is unchecked against measurements", "r²SCAN": 0.75, "RPBE": 0.63, "PBEsol": 0.78}, {"member": "hydroxylated monoclinic HfO₂(-111), with 2.3 terminal OH and 2.3 bridging OH per nm²", "note": "4f7/2 of Hf in C16H41HfN4, bonded to 4 N, and to O of the surface; counted from free Hf(NEt2)4's Hf bonded to 4 N; its sort is unchecked against measurements", "r²SCAN": 0.05, "HSE06": 0.03, "PBEsol": -0.01}, {"member": "amorphous SiO₂ with 4.1 OH per nm²", "note": "4f7/2 of Hf in C16H41HfN4, bonded to 4 N, and to O of the surface; counted from free Hf(NEt2)4's Hf bonded to 4 N; its sort is unchecked against measurements", "r²SCAN": 0.58, "HSE06": 0.58, "PBEsol": 0.52}, {"member": "α-cristobalite SiO₂(101) with 4.9 single silanols per nm²", "note": "4f7/2 of Hf in C16H41HfN4, bonded to 4 N, and to O of the surface; counted from free Hf(NEt2)4's Hf bonded to 4 N; its sort is unchecked against measurements", "r²SCAN": 0.44, "HSE06": 0.45, "PBEsol": 0.37}], "agreement": {"margin": 0.1, "all methods": {"on_each_member's_sign": {"agree": 3, "disagree": 0, "too_close_to_tell": 1}, "on_each_pair's_order": {"agree": 6, "disagree": 0}}, "PBEsol against r²SCAN": {"on_each_member's_sign": {"agree": 3, "disagree": 0, "too_close_to_tell": 1}, "on_each_pair's_order": {"agree": 6, "disagree": 0}, "mean_difference": -0.04, "mean_absolute_difference_as_percent_of_the_mean_size": 12.1, "mean_absolute_difference_in_changes_between_members_as_percent_of_their_mean_size": 13.4}, "HSE06 against r²SCAN": {"on_each_member's_sign": {"agree": 2, "disagree": 0, "too_close_to_tell": 1}, "on_each_pair's_order": {"agree": 3, "disagree": 0}, "mean_difference": -0.00333, "mean_absolute_difference_as_percent_of_the_mean_size": 2.8, "mean_absolute_difference_in_changes_between_members_as_percent_of_their_mean_size": 5.7}}}, {"quantity": "shift from free Hf(NEt2)4's N bonded to 2 C and Hf, in eV", "methods_and_checks": ["Plane-wave PAW DFT in VASP 6.6.1, as the difference of total energies with and without a core hole, corrected on a surface for the hole's periodic images. Each functional takes the same structure, which r²SCAN+rVV10 in our DFT code relaxed, mostly from a learned potential's proposal. Each element's binding energies are tied to one measured line, so the functionals' agreement on their size shows little, and it's their changes between members that test them. The runs have a frozen core, and on our test molecules r²SCAN's 2p shifts of Al, Si, P and S were on average 6 to 7% larger than all-electron PySCF's, by up to 0.6 eV, and some metals' were off by as large a share or more. A small shift whose initial- and final-state parts nearly cancel can be off by a larger one. A member with unlike atoms of an element gives the sort that its note names. Unless the quantity names an element, that atom can be of another element from one member to the next, as the one that binds comes first. Outside metals each face has its own zero, its vacuum level, so a change of binding energy between faces includes that of their potentials, and spectra wouldn't show it as it stands. Members can differ in their site and coverage, and their own records have the known errors."], "members": [{"member": "Mo(110), with half a layer of O in threefold hollows (2×1)", "note": "1s of N in C4H10N, bonded to 2 C, and to 2 Mo of the surface; counted from free Hf(NEt2)4's N bonded to 2 C and Hf; its sort is unchecked against measurements", "r²SCAN": 0.55, "RPBE": 0.5, "PBEsol": 0.68}, {"member": "hydroxylated monoclinic HfO₂(-111), with 2.3 terminal OH and 2.3 bridging OH per nm²", "note": "1s of N in C16H41HfN4, bonded to H, 2 C and Hf; counted from free Hf(NEt2)4's N bonded to 2 C and Hf; its sort is unchecked against measurements", "r²SCAN": 1.79, "HSE06": 1.77, "PBEsol": 1.62}, {"member": "amorphous SiO₂ with 4.1 OH per nm²", "note": "1s of N in C16H41HfN4, bonded to 2 C and Hf; the mean of 2 at -0.15 and 1 at 0.31 in r²SCAN; counted from free Hf(NEt2)4's N bonded to 2 C and Hf; its sort is unchecked against measurements", "r²SCAN": 0.0, "HSE06": -0.03, "PBEsol": -0.02}, {"member": "α-cristobalite SiO₂(101) with 4.9 single silanols per nm²", "note": "1s of N in C16H41HfN4, bonded to 2 C and Hf; the mean of 1 at -0.53 and 2 at -0.16 in r²SCAN; counted from free Hf(NEt2)4's N bonded to 2 C and Hf; its sort is unchecked against measurements", "r²SCAN": -0.28, "HSE06": -0.31, "PBEsol": -0.31}], "agreement": {"margin": 0.1, "all methods": {"on_each_member's_sign": {"agree": 3, "disagree": 0, "too_close_to_tell": 1}, "on_each_pair's_order": {"agree": 6, "disagree": 0}}, "PBEsol against r²SCAN": {"on_each_member's_sign": {"agree": 3, "disagree": 0, "too_close_to_tell": 1}, "on_each_pair's_order": {"agree": 6, "disagree": 0}, "mean_difference": -0.0225, "mean_absolute_difference_as_percent_of_the_mean_size": 13.4, "mean_absolute_difference_in_changes_between_members_as_percent_of_their_mean_size": 13.5}, "HSE06 against r²SCAN": {"on_each_member's_sign": {"agree": 2, "disagree": 0, "too_close_to_tell": 1}, "on_each_pair's_order": {"agree": 3, "disagree": 0}, "mean_difference": -0.0267, "mean_absolute_difference_as_percent_of_the_mean_size": 3.9, "mean_absolute_difference_in_changes_between_members_as_percent_of_their_mean_size": 0.5}}}, {"quantity": "shift from free Hf(NEt2)4's C bonded to 2 H, N and C, in eV", "methods_and_checks": ["Plane-wave PAW DFT in VASP 6.6.1, as the difference of total energies with and without a core hole, corrected on a surface for the hole's periodic images. Each functional takes the same structure, which r²SCAN+rVV10 in our DFT code relaxed, mostly from a learned potential's proposal. Each element's binding energies are tied to one measured line, so the functionals' agreement on their size shows little, and it's their changes between members that test them. The runs have a frozen core, and on our test molecules r²SCAN's 2p shifts of Al, Si, P and S were on average 6 to 7% larger than all-electron PySCF's, by up to 0.6 eV, and some metals' were off by as large a share or more. A small shift whose initial- and final-state parts nearly cancel can be off by a larger one. A member with unlike atoms of an element gives the sort that its note names. Unless the quantity names an element, that atom can be of another element from one member to the next, as the one that binds comes first. Outside metals each face has its own zero, its vacuum level, so a change of binding energy between faces includes that of their potentials, and spectra wouldn't show it as it stands. Members can differ in their site and coverage, and their own records have the known errors."], "members": [{"member": "Mo(110), with half a layer of O in threefold hollows (2×1)", "note": "1s of C in C4H10N, bonded to 2 H, N and C; counted from free Hf(NEt2)4's C bonded to 2 H, N and C (the mean of 8 such atoms, at 290.67 eV in r²SCAN, which lie from 290.57 to 290.90); its sort is unchecked against measurements", "r²SCAN": -0.43, "RPBE": -0.52, "PBEsol": -0.36}, {"member": "hydroxylated monoclinic HfO₂(-111), with 2.3 terminal OH and 2.3 bridging OH per nm²", "note": "1s of C in C16H41HfN4, bonded to 2 H, N and C; the mean of 5 at -0.43 and 3 at -0.07 in r²SCAN; counted from free Hf(NEt2)4's C bonded to 2 H, N and C (the mean of 8 such atoms, at 290.67 eV in r²SCAN, which lie from 290.57 to 290.90); its sort is unchecked against measurements", "r²SCAN": -0.29, "HSE06": -0.31, "PBEsol": -0.33}, {"member": "amorphous SiO₂ with 4.1 OH per nm²", "note": "1s of C in C16H41HfN4, bonded to 2 H, N and C; the mean of 5 at -0.05 and 3 at 0.83 in r²SCAN; counted from free Hf(NEt2)4's C bonded to 2 H, N and C (the mean of 8 such atoms, at 290.67 eV in r²SCAN, which lie from 290.57 to 290.90); its sort is unchecked against measurements", "r²SCAN": 0.28, "HSE06": 0.28, "PBEsol": 0.26}, {"member": "α-cristobalite SiO₂(101) with 4.9 single silanols per nm²", "note": "1s of C in C16H41HfN4, bonded to 2 H, N and C; counted from free Hf(NEt2)4's C bonded to 2 H, N and C (the mean of 8 such atoms, at 290.67 eV in r²SCAN, which lie from 290.57 to 290.90); its sort is unchecked against measurements", "r²SCAN": -0.28, "HSE06": -0.29, "PBEsol": -0.31}], "agreement": {"margin": 0.1, "all methods": {"on_each_member's_sign": {"agree": 4, "disagree": 0}, "on_each_pair's_order": {"agree": 3, "disagree": 0, "too_close_to_tell": 3}}, "PBEsol against r²SCAN": {"on_each_member's_sign": {"agree": 4, "disagree": 0}, "on_each_pair's_order": {"agree": 3, "disagree": 0, "too_close_to_tell": 3}, "mean_difference": -0.005, "mean_absolute_difference_as_percent_of_the_mean_size": 12.5, "mean_absolute_difference_in_changes_between_members_as_percent_of_their_mean_size": 15.9}, "HSE06 against r²SCAN": {"on_each_member's_sign": {"agree": 3, "disagree": 0}, "on_each_pair's_order": {"agree": 2, "disagree": 0, "too_close_to_tell": 1}, "mean_difference": -0.01, "mean_absolute_difference_as_percent_of_the_mean_size": 3.5, "mean_absolute_difference_in_changes_between_members_as_percent_of_their_mean_size": 3.5}}}, {"quantity": "shift from free Hf(NEt2)4's C bonded to 3 H and C, in eV", "methods_and_checks": ["Plane-wave PAW DFT in VASP 6.6.1, as the difference of total energies with and without a core hole, corrected on a surface for the hole's periodic images. Each functional takes the same structure, which r²SCAN+rVV10 in our DFT code relaxed, mostly from a learned potential's proposal. Each element's binding energies are tied to one measured line, so the functionals' agreement on their size shows little, and it's their changes between members that test them. The runs have a frozen core, and on our test molecules r²SCAN's 2p shifts of Al, Si, P and S were on average 6 to 7% larger than all-electron PySCF's, by up to 0.6 eV, and some metals' were off by as large a share or more. A small shift whose initial- and final-state parts nearly cancel can be off by a larger one. A member with unlike atoms of an element gives the sort that its note names. Unless the quantity names an element, that atom can be of another element from one member to the next, as the one that binds comes first. Outside metals each face has its own zero, its vacuum level, so a change of binding energy between faces includes that of their potentials, and spectra wouldn't show it as it stands. Members can differ in their site and coverage, and their own records have the known errors."], "members": [{"member": "Mo(110), with half a layer of O in threefold hollows (2×1)", "note": "1s of C in C4H10N, bonded to 3 H and C; the mean of 1 at -0.31 and 1 at -0.42 in r²SCAN; counted from free Hf(NEt2)4's C bonded to 3 H and C; its sort is unchecked against measurements", "r²SCAN": -0.37, "RPBE": -0.46, "PBEsol": -0.31}, {"member": "hydroxylated monoclinic HfO₂(-111), with 2.3 terminal OH and 2.3 bridging OH per nm²", "note": "1s of C in C16H41HfN4, bonded to 3 H and C; counted from free Hf(NEt2)4's C bonded to 3 H and C; its sort is unchecked against measurements", "r²SCAN": -0.62, "HSE06": -0.63, "PBEsol": -0.66}, {"member": "amorphous SiO₂ with 4.1 OH per nm²", "note": "1s of C in C16H41HfN4, bonded to 3 H and C; the mean of 1 at -0.80 and 7 at 0.25 in r²SCAN; counted from free Hf(NEt2)4's C bonded to 3 H and C; its sort is unchecked against measurements", "r²SCAN": 0.12, "HSE06": 0.12, "PBEsol": 0.12}, {"member": "α-cristobalite SiO₂(101) with 4.9 single silanols per nm²", "note": "1s of C in C16H41HfN4, bonded to 3 H and C; the mean of 7 at -0.20 and 1 at 0.62 in r²SCAN; counted from free Hf(NEt2)4's C bonded to 3 H and C; its sort is unchecked against measurements", "r²SCAN": -0.1, "HSE06": -0.11, "PBEsol": -0.12}], "agreement": {"margin": 0.1, "all methods": {"on_each_member's_sign": {"agree": 3, "disagree": 0, "too_close_to_tell": 1}, "on_each_pair's_order": {"agree": 6, "disagree": 0}}, "PBEsol against r²SCAN": {"on_each_member's_sign": {"agree": 3, "disagree": 0, "too_close_to_tell": 1}, "on_each_pair's_order": {"agree": 6, "disagree": 0}, "mean_difference": 0.0, "mean_absolute_difference_as_percent_of_the_mean_size": 9.9, "mean_absolute_difference_in_changes_between_members_as_percent_of_their_mean_size": 12.9}, "HSE06 against r²SCAN": {"on_each_member's_sign": {"agree": 2, "disagree": 0, "too_close_to_tell": 1}, "on_each_pair's_order": {"agree": 3, "disagree": 0}, "mean_difference": -0.00667, "mean_absolute_difference_as_percent_of_the_mean_size": 2.4, "mean_absolute_difference_in_changes_between_members_as_percent_of_their_mean_size": 1.4}}}, {"quantity": "shift from the substrate's own line, of a surface atom that the species has changed, in eV", "methods_and_checks": ["Plane-wave PAW DFT in VASP 6.6.1, as the difference of total energies with and without a core hole, corrected on a surface for the hole's periodic images. Each functional takes the same structure, which r²SCAN+rVV10 in our DFT code relaxed, mostly from a learned potential's proposal. Each element's binding energies are tied to one measured line, so the functionals' agreement on their size shows little, and it's their changes between members that test them. The runs have a frozen core, and on our test molecules r²SCAN's 2p shifts of Al, Si, P and S were on average 6 to 7% larger than all-electron PySCF's, by up to 0.6 eV, and some metals' were off by as large a share or more. A small shift whose initial- and final-state parts nearly cancel can be off by a larger one. A member with unlike atoms of an element gives the sort that its note names. Unless the quantity names an element, that atom can be of another element from one member to the next, as the one that binds comes first. Outside metals each face has its own zero, its vacuum level, so a change of binding energy between faces includes that of their potentials, and spectra wouldn't show it as it stands. Members can differ in their site and coverage, and their own records have the known errors."], "members": [{"member": "Mo(110), with half a layer of O in threefold hollows (2×1)", "note": "3d5/2 of surface Mo bonded to O and 10 Mo, and to N of the species; its sort is unchecked against measurements", "r²SCAN": 0.27, "RPBE": 0.21, "PBEsol": 0.21}, {"member": "hydroxylated monoclinic HfO₂(-111), with 2.3 terminal OH and 2.3 bridging OH per nm²", "note": "1s of surface O bonded to Hf, and to Hf of the species; its sort is unchecked against measurements", "r²SCAN": -1.24, "HSE06": -1.3, "PBEsol": -1.22}, {"member": "amorphous SiO₂ with 4.1 OH per nm²", "note": "1s of surface O bonded to Si, and to Hf of the species; its sort is unchecked against measurements", "r²SCAN": -1.92, "HSE06": -1.89, "PBEsol": -1.78}, {"member": "α-cristobalite SiO₂(101) with 4.9 single silanols per nm²", "note": "1s of surface O bonded to Si, and to Hf of the species; its sort is unchecked against measurements", "r²SCAN": -2.52, "HSE06": -2.52, "PBEsol": -2.42}], "agreement": {"margin": 0.1, "all methods": {"on_each_member's_sign": {"agree": 4, "disagree": 0}, "on_each_pair's_order": {"agree": 6, "disagree": 0}}, "PBEsol against r²SCAN": {"on_each_member's_sign": {"agree": 4, "disagree": 0}, "on_each_pair's_order": {"agree": 6, "disagree": 0}, "mean_difference": 0.05, "mean_absolute_difference_as_percent_of_the_mean_size": 5.4, "mean_absolute_difference_in_changes_between_members_as_percent_of_their_mean_size": 7.5}, "HSE06 against r²SCAN": {"on_each_member's_sign": {"agree": 3, "disagree": 0}, "on_each_pair's_order": {"agree": 3, "disagree": 0}, "mean_difference": -0.01, "mean_absolute_difference_as_percent_of_the_mean_size": 1.6, "mean_absolute_difference_in_changes_between_members_as_percent_of_their_mean_size": 7.0}}}, {"quantity": "Hf 4f7/2 binding energy from the clean face's vacuum level, in eV", "methods_and_checks": ["Plane-wave PAW DFT in VASP 6.6.1, as the difference of total energies with and without a core hole, corrected on a surface for the hole's periodic images. Each functional takes the same structure, which r²SCAN+rVV10 in our DFT code relaxed, mostly from a learned potential's proposal. Each element's binding energies are tied to one measured line, so the functionals' agreement on their size shows little, and it's their changes between members that test them. The runs have a frozen core, and on our test molecules r²SCAN's 2p shifts of Al, Si, P and S were on average 6 to 7% larger than all-electron PySCF's, by up to 0.6 eV, and some metals' were off by as large a share or more. A small shift whose initial- and final-state parts nearly cancel can be off by a larger one. A member with unlike atoms of an element gives the sort that its note names. Unless the quantity names an element, that atom can be of another element from one member to the next, as the one that binds comes first. Outside metals each face has its own zero, its vacuum level, so a change of binding energy between faces includes that of their potentials, and spectra wouldn't show it as it stands. Members can differ in their site and coverage, and their own records have the known errors."], "members": [{"member": "hydroxylated monoclinic HfO₂(-111), with 2.3 terminal OH and 2.3 bridging OH per nm²", "note": "4f7/2 of Hf in C16H41HfN4, bonded to 4 N, and to O of the surface; its sort is unchecked against measurements", "r²SCAN": 20.1, "HSE06": 20.07, "PBEsol": 19.77}, {"member": "amorphous SiO₂ with 4.1 OH per nm²", "note": "4f7/2 of Hf in C16H41HfN4, bonded to 4 N, and to O of the surface; its sort is unchecked against measurements", "r²SCAN": 20.63, "HSE06": 20.63, "PBEsol": 20.3}, {"member": "α-cristobalite SiO₂(101) with 4.9 single silanols per nm²", "note": "4f7/2 of Hf in C16H41HfN4, bonded to 4 N, and to O of the surface; its sort is unchecked against measurements", "r²SCAN": 20.49, "HSE06": 20.5, "PBEsol": 20.14}], "agreement": {"margin": 0.1, "all methods": {"on_each_member's_sign": {"agree": 3, "disagree": 0}, "on_each_pair's_order": {"agree": 3, "disagree": 0}}, "HSE06 against r²SCAN": {"on_each_member's_sign": {"agree": 3, "disagree": 0}, "on_each_pair's_order": {"agree": 3, "disagree": 0}, "mean_difference": -0.00667, "mean_absolute_difference_as_percent_of_the_mean_size": 0.1, "mean_absolute_difference_in_changes_between_members_as_percent_of_their_mean_size": 7.5}, "PBEsol against r²SCAN": {"on_each_member's_sign": {"agree": 3, "disagree": 0}, "on_each_pair's_order": {"agree": 3, "disagree": 0}, "mean_difference": -0.337, "mean_absolute_difference_as_percent_of_the_mean_size": 1.6, "mean_absolute_difference_in_changes_between_members_as_percent_of_their_mean_size": 3.8}}}, {"quantity": "N 1s binding energy from the clean face's vacuum level, in eV", "methods_and_checks": ["Plane-wave PAW DFT in VASP 6.6.1, as the difference of total energies with and without a core hole, corrected on a surface for the hole's periodic images. Each functional takes the same structure, which r²SCAN+rVV10 in our DFT code relaxed, mostly from a learned potential's proposal. Each element's binding energies are tied to one measured line, so the functionals' agreement on their size shows little, and it's their changes between members that test them. The runs have a frozen core, and on our test molecules r²SCAN's 2p shifts of Al, Si, P and S were on average 6 to 7% larger than all-electron PySCF's, by up to 0.6 eV, and some metals' were off by as large a share or more. A small shift whose initial- and final-state parts nearly cancel can be off by a larger one. A member with unlike atoms of an element gives the sort that its note names. Unless the quantity names an element, that atom can be of another element from one member to the next, as the one that binds comes first. Outside metals each face has its own zero, its vacuum level, so a change of binding energy between faces includes that of their potentials, and spectra wouldn't show it as it stands. Members can differ in their site and coverage, and their own records have the known errors."], "members": [{"member": "hydroxylated monoclinic HfO₂(-111), with 2.3 terminal OH and 2.3 bridging OH per nm²", "note": "1s of N in C16H41HfN4, bonded to H, 2 C and Hf; its sort is unchecked against measurements", "r²SCAN": 404.34, "HSE06": 404.39, "PBEsol": 404.35}, {"member": "amorphous SiO₂ with 4.1 OH per nm²", "note": "1s of N in C16H41HfN4, bonded to 2 C and Hf; the mean of 2 at 402.39 and 1 at 402.86 in r²SCAN; its sort is unchecked against measurements", "r²SCAN": 402.55, "HSE06": 402.59, "PBEsol": 402.72}, {"member": "α-cristobalite SiO₂(101) with 4.9 single silanols per nm²", "note": "1s of N in C16H41HfN4, bonded to 2 C and Hf; the mean of 1 at 402.02 and 2 at 402.38 in r²SCAN; its sort is unchecked against measurements", "r²SCAN": 402.26, "HSE06": 402.3, "PBEsol": 402.42}], "agreement": {"margin": 0.1, "all methods": {"on_each_member's_sign": {"agree": 3, "disagree": 0}, "on_each_pair's_order": {"agree": 3, "disagree": 0}}, "HSE06 against r²SCAN": {"on_each_member's_sign": {"agree": 3, "disagree": 0}, "on_each_pair's_order": {"agree": 3, "disagree": 0}, "mean_difference": 0.0433, "mean_absolute_difference_as_percent_of_the_mean_size": 0.0, "mean_absolute_difference_in_changes_between_members_as_percent_of_their_mean_size": 0.5}, "PBEsol against r²SCAN": {"on_each_member's_sign": {"agree": 3, "disagree": 0}, "on_each_pair's_order": {"agree": 3, "disagree": 0}, "mean_difference": 0.113, "mean_absolute_difference_as_percent_of_the_mean_size": 0.0, "mean_absolute_difference_in_changes_between_members_as_percent_of_their_mean_size": 7.7}}}, {"quantity": "C 1s binding energy from the clean face's vacuum level, in eV", "methods_and_checks": ["Plane-wave PAW DFT in VASP 6.6.1, as the difference of total energies with and without a core hole, corrected on a surface for the hole's periodic images. Each functional takes the same structure, which r²SCAN+rVV10 in our DFT code relaxed, mostly from a learned potential's proposal. Each element's binding energies are tied to one measured line, so the functionals' agreement on their size shows little, and it's their changes between members that test them. The runs have a frozen core, and on our test molecules r²SCAN's 2p shifts of Al, Si, P and S were on average 6 to 7% larger than all-electron PySCF's, by up to 0.6 eV, and some metals' were off by as large a share or more. A small shift whose initial- and final-state parts nearly cancel can be off by a larger one. A member with unlike atoms of an element gives the sort that its note names. Unless the quantity names an element, that atom can be of another element from one member to the next, as the one that binds comes first. Outside metals each face has its own zero, its vacuum level, so a change of binding energy between faces includes that of their potentials, and spectra wouldn't show it as it stands. Members can differ in their site and coverage, and their own records have the known errors."], "members": [{"member": "hydroxylated monoclinic HfO₂(-111), with 2.3 terminal OH and 2.3 bridging OH per nm²", "note": "1s of C in C16H41HfN4, bonded to 2 H, N and C; the mean of 5 at 290.24 and 3 at 290.60 in r²SCAN; its sort is unchecked against measurements", "r²SCAN": 290.37, "HSE06": 290.4, "PBEsol": 290.35}, {"member": "amorphous SiO₂ with 4.1 OH per nm²", "note": "1s of C in C16H41HfN4, bonded to 2 H, N and C; the mean of 5 at 290.61 and 3 at 291.50 in r²SCAN; its sort is unchecked against measurements", "r²SCAN": 290.95, "HSE06": 290.99, "PBEsol": 290.94}, {"member": "α-cristobalite SiO₂(101) with 4.9 single silanols per nm²", "note": "1s of C in C16H41HfN4, bonded to 2 H, N and C; its sort is unchecked against measurements", "r²SCAN": 290.39, "HSE06": 290.42, "PBEsol": 290.38}], "agreement": {"margin": 0.1, "all methods": {"on_each_member's_sign": {"agree": 3, "disagree": 0}, "on_each_pair's_order": {"agree": 2, "disagree": 0, "too_close_to_tell": 1}}, "HSE06 against r²SCAN": {"on_each_member's_sign": {"agree": 3, "disagree": 0}, "on_each_pair's_order": {"agree": 2, "disagree": 0, "too_close_to_tell": 1}, "mean_difference": 0.0333, "mean_absolute_difference_as_percent_of_the_mean_size": 0.0, "mean_absolute_difference_in_changes_between_members_as_percent_of_their_mean_size": 1.7}, "PBEsol against r²SCAN": {"on_each_member's_sign": {"agree": 3, "disagree": 0}, "on_each_pair's_order": {"agree": 2, "disagree": 0, "too_close_to_tell": 1}, "mean_difference": -0.0133, "mean_absolute_difference_as_percent_of_the_mean_size": 0.0, "mean_absolute_difference_in_changes_between_members_as_percent_of_their_mean_size": 1.7}}}]}